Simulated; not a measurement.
{"title": "A matched pair for the selective deposition of Ru: RuCpEt(CO)₂, with no inhibitor, on Ru(0001) and on Al₂O₃", "precursor": "RuCpEt(CO)₂ [dicarbonyl(cyclopentadienyl)(ethyl)ruthenium]", "co-reactant": "H₂ [hydrogen]", "series": ["Selective deposition: each precursor, with no inhibitor, on two surfaces. The first is bare Ru(0001), and the second is amorphous Al₂O₃ with 7.2 OH per nm²", "Selective deposition: RuCpEt(CO)₂ [dicarbonyl(cyclopentadienyl)(ethyl)ruthenium], with no inhibitor, on two surfaces. The first is bare Ru(0001), and the second is each member in turn"], "method": "Plane-wave PAW DFT, on periodic slabs. Learned potentials quenched any glass and proposed the poses and paths, and r²SCAN+rVV10 refined the lowest, so it gives the structures, bond lengths and charges. The other functionals' energies are single points on those structures, with hybrids only where the slab has a gap. A lower pose or path may exist, and only a few sorts of first reaction were searched.", "known_errors": "Such calculations failed our test of whether they predict a measured selectivity. A kinetic rule, which we fixed beforehand, turned their energies into a call of growth on one surface, on the other, or with no selectivity. It was right for 22 of 50 published cases (44%), where always saying “no selectivity” is right for 25. Of the 25 selective cases it got 6 and had 3 backwards, and it called 9 of the other 25 selective. Where all the functionals agreed it was right for 19 of 38. On 24 further cases it got 11, as does that same guess. This tests the slabs, the energies and that rule together, and says nothing of any one energy's accuracy. The simpler comparisons of rates that are given here weren't tested themselves, and neither they nor the methods' agreement should be read as a forecast of whether or where a film grows. Each surface is one small, ideal patch, which is taken to stay as it is. A rate is that of the most reactive site that was found, however scarce, so a face with few such sites can seem as reactive as one with many. Steps, grain boundaries, dirt, later reactions, the precursor's decomposition in the gas and the growth of nuclei are left out, so a ratio of first steps' rates isn't a film's selectivity. This method's transition states missed our check against measurements: r²SCAN+rVV10 put 18 of 19, mostly of small molecules on silicon and metals, lower against the gas than experiments do, and was off by 0.38 eV on average (76% of their mean size, or 3.7 decades in a rate at 250 °C), and rev-vdW-DF2 by 0.30 eV (59%). A second check judged r²SCAN+rVV10's mean errors by pass marks that we fixed beforehand. Its measurements are mostly of small molecules, and its desorptions mostly of weakly bound ones, near 200 K. The 55 free-energy barriers to desorption from metals were 22% off, mostly too high, which passes, but is no better than guessing one value for all (rev-vdW-DF2 was 30% off, mostly too low, and misses). Without Au and Ag r²SCAN+rVV10's error is 32%, which would miss. The 31 on bare oxides and graphite were 18% off, which passes (rev-vdW-DF2 was 29% off, and misses). The 20 prefactors of desorption were 1.5 decades off, mostly too high, which only just passes, but is no better than guessing one value for all. The 16 free-energy barriers to a first reaction on metals were 26% off, mostly too low, which misses (rev-vdW-DF2 was 26% off, mostly too low, and misses). The 14 free-energy barriers to a layer's decomposition on metals were 51% off, mostly too high, which misses, and is no better than guessing one value for all (rev-vdW-DF2 was 50% off, and misses). The worst was four times too high, in a perfect layer that left its fragments no free site, and 3 more layers gave no value. The 10 chances that a precursor reacts at a collision were 4.2 decades off, too high in 8, which misses, and is no better than guessing one value for all (rev-vdW-DF2 was 4.0 decades off, too high in 8, and misses). About half of those references are our estimates from the dose that saturates a face, whereas the calculation is for its best site. The 12 chances that H₂ or CH₄ reacts at a collision with a metal were 1.6 decades off, too high in 12, which passes (rev-vdW-DF2 was 1.0 decades off, too high in 10, and passes). The 43 full layers' densities were 27% off, which misses. On metals the outcome was right for 42 of 43 molecules that react on heating, and 18 of 27 that leave whole, which misses. Another 5 of its slowest cases hadn't ended. No rate was checked for a precursor of Mo, Ru or Hf, on a native oxide, or for any precursor on a layer. The Al₂O₃ slab isn't in its lowest form. The values here count from the slab as it was prepared, unless they say otherwise.", "definitions": "Energies are electronic ones, in eV, with no zero-point term. A binding energy, a top and a reaction energy count from the surface and the molecule apart, and are negative where they lie lower. A reaction's top is its highest saddle, or what stands in for one, and its products may lie higher still. Its barrier is that top above the whole molecule's bound state, as it's given. No barrier was searched between that state and the gas or a path's start, so the desorption barrier is taken as the binding's size. A reaction's values are those of the site where its path was followed, and its product may lie lower at another. A table of the fastest reaction's rates takes each method's own fastest at each temperature. A star marks what is bound to the surface, and ·H a molecule or ligand that has taken up a hydrogen.", "rates": {"about": "Rates are by transition-state theory, from each named method's energies on r²SCAN+rVV10's structures, with a value for each temperature. The spread is the range of the methods' logarithms. rev-vdW-DF2 and optB88-vdW are close kin, so their agreement shows little. Gases are ideal, with their translation, rigid rotation, symmetry number and spin. Calculated vibrations are r²SCAN+rVV10's harmonic ones, of the whole molecule and of the surface's light atoms that it engages. A small imaginary one counts as real, and any under 50 cm⁻¹ is raised to that. Estimated vibrations come from a rule of ours, which turns a gas's rigid motions into soft vibrations and is fitted to calculated ones, so their prefactors are only typical ones. On 919 calculated states, most of them outside that fit, it misses the free energy's thermal part by 12% on average (about 13-fold in a rate at 280 °C), and by far more with bulky ligands, so it's shifted to match a like calculated state where there is one. Every site is taken to cover 0.2 nm², to match the calculated one, to ignore its neighbours and to trap each molecule that strikes it while it's empty. Desorption follows from that by detailed balance. “At once” marks a constant over kT/h, about 10¹³ s⁻¹, where this theory fails and no spread is given. A reaction's rate is how fast an unreacted site is converted for good, if that were its only reaction. A product can fall back until its by-product leaves, or until a further step uses it up, which is assumed to take a second. Only the time that a site spends unreacted is counted, so a rate can exceed that step's. An H atom that splits off an arriving molecule on a metal is assumed not to return. The rate includes the wait for a molecule, so it can't exceed the collisions, and methods that all reach that limit may still differ on the barrier. Tunnelling, other conformers and a weakly bound molecule's free gliding are left out, so the spread isn't the whole error. These are single steps on an ideal face, and not rates of growth.", "celsius": [150, 250, 350], "pressures_Pa": {"precursor": 10, "co-reactant": 100}}, "surfaces": {"Ru(0001)": {"is": "bare Ru(0001)", "work_function_eV": {"r²SCAN+rVV10": 5.15}}, "Al₂O₃": {"is": "amorphous Al₂O₃ with 7.2 OH per nm²", "note": "This is one patch of 1.1 nm² of one glass, whose sites differ from each other and from other patches'.", "slab's_band_edges_from_the_vacuum_eV": {"r²SCAN+rVV10": {"highest_filled": -6.72, "lowest_empty": -2.14}, "HSE06-D3(BJ)": {"highest_filled": -7.6, "lowest_empty": -1.92}}}}, "precursor_on_the_clean_surfaces": {"Ru(0001)": {"cell": "1.01 nm², 64 atoms before the gas, 3×3 k-points and 540 eV", "whole_molecule": {"held_by": "5 bonds between its C and the face's Ru, 2 bonds between its O and the face's Ru and 3 bonds between its Ru and the face's Ru", "shortest_distances_Å": {"its C to the face's Ru": 2.04, "its O to the face's Ru": 2.13, "its Ru to the face's Ru": 2.79}, "its_most_stretched_bond": "C–O, by 9%", "bader_charge_of_the_bound_molecule_e": -0.93, "binding_energy_eV": {"r²SCAN+rVV10": -3.23, "rev-vdW-DF2": -2.72, "optB88-vdW": -2.55, "spread": "0.68 eV (21%)"}, "vibrations": "calculated", "desorption": {"log10_prefactor_per_second_at_250_C": 19.8, "log10_rate_constant_per_second": {"r²SCAN+rVV10": [-18.4, -11.1, -6.1], "rev-vdW-DF2": [-12.3, -6.1, -2.0], "optB88-vdW": [-10.3, -4.5, -0.6], "spread": [8.1, 6.6, 5.5]}}}, "fastest_reaction_by_r²SCAN+rVV10_at_250_C": {"equation": "RuCpEt(CO)₂ → C₉H₉O₂Ru* + H*, by C–H scission", "doubts": ["Some of these results are doubtful; see the notes after them."], "sort": "scission of one of its C–H bonds", "lengths_at_its_top_Å": {"C–H, parting": 1.43}, "bader_charge_of_the_gas's_atoms_at_its_end_e": -1.42, "barrier_eV": {"r²SCAN+rVV10": 0.19, "rev-vdW-DF2": 0.19, "optB88-vdW": 0.32, "spread": "0.13 eV (68%)"}, "top_eV": {"r²SCAN+rVV10": -3.04, "rev-vdW-DF2": -2.52, "optB88-vdW": -2.23, "spread": "0.81 eV (27%)"}, "reaction_energy_eV": {"r²SCAN+rVV10": -3.64, "rev-vdW-DF2": -3.07, "optB88-vdW": -2.77, "spread": "0.87 eV (24%)"}, "vibrations": "calculated and estimated", "log10_prefactor_per_second_at_250_C": 12.9, "notes_on_the_results": {"doubts": ["Another proposed path, which might be lower, came to nothing in DFT."]}}, "log10_rate_of_the_fastest_reaction_per_site_per_second": {"r²SCAN+rVV10": [4.2, 4.2, 4.1], "rev-vdW-DF2": [4.2, 4.2, 4.1], "optB88-vdW": [4.2, 4.2, 4.1], "spread": [0.0, 0.0, 0.0]}, "other_reactions": [{"equation": "RuCpEt(CO)₂ → Ru(C₅H₅)Et(CO)* + CO*", "doubts": ["Some of these results are doubtful; see the notes after them."], "r²SCAN+rVV10": {"top_eV": -3.17, "reaction_energy_eV": -3.89}, "notes_on_the_results": {"doubts": ["Its reaction energy is that of a lower form of the product, to which no way was calculated."]}}]}, "Al₂O₃": {"cell": "1.11 nm², 111 atoms before the gas, 1×1 k-points and 540 eV", "doubts": ["Some of these results are doubtful; see the notes after them."], "whole_molecule": {"held_by": "1 bond between its O and the face's Al", "shortest_distances_Å": {"its O to the face's Al": 2.22}, "bader_charge_of_the_bound_molecule_e": 0.01, "binding_energy_eV": {"r²SCAN+rVV10": -0.99, "rev-vdW-DF2": -0.82, "optB88-vdW": -1.05, "HSE06-D3(BJ)": -1.04, "ωB97M-V": -1.0, "spread": "0.23 eV (23%)"}, "vibrations": "calculated", "desorption": {"log10_prefactor_per_second_at_250_C": 18.5, "log10_rate_constant_per_second": {"r²SCAN+rVV10": [8.2, 10.2, 11.5], "rev-vdW-DF2": [10.1, 11.7, 12.8], "optB88-vdW": [7.3, 9.5, 10.9], "HSE06-D3(BJ)": [7.5, 9.6, 11.0], "ωB97M-V": [8.0, 10.0, 11.4], "spread": [2.8, 2.2, 1.9]}}}, "fastest_reaction_by_r²SCAN+rVV10_at_250_C": {"equation": "O–H* + RuCpEt(CO)₂ → O–RuEt(CO)₂* + CpH", "sort": "exchange of its C₅H₅ with the face's O–H", "lengths_at_its_top_Å": {"O–H, parting": 1.26, "H–C, forming": 1.37, "Ru–O, forming": 2.98}, "barrier_eV": {"r²SCAN+rVV10": 1.28, "rev-vdW-DF2": 1.33, "optB88-vdW": 1.16, "HSE06-D3(BJ)": 1.42, "ωB97M-V": 1.64, "spread": "0.48 eV (38%)"}, "top_eV": {"r²SCAN+rVV10": 0.29, "rev-vdW-DF2": 0.51, "optB88-vdW": 0.11, "HSE06-D3(BJ)": 0.38, "ωB97M-V": 0.65, "spread": "0.54 eV (186%)"}, "reaction_energy_with_the_by_product_in_the_gas_eV": {"r²SCAN+rVV10": -0.25, "rev-vdW-DF2": -0.13, "optB88-vdW": -0.43, "HSE06-D3(BJ)": -0.18, "ωB97M-V": -0.08, "spread": "0.35 eV (140%)"}, "desorption_barrier_of_the_by_product_eV": {"r²SCAN+rVV10": 0.18, "rev-vdW-DF2": 0.0, "optB88-vdW": 0.15, "HSE06-D3(BJ)": 0.05, "ωB97M-V": 0.25, "spread": "0.25 eV (139%)"}, "vibrations": "calculated", "log10_prefactor_per_second_at_250_C": 12.7}, "log10_rate_of_the_fastest_reaction_per_site_per_second": {"r²SCAN+rVV10": [-4.8, -4.3, -3.9], "rev-vdW-DF2": [-7.4, -6.4, -5.6], "optB88-vdW": [-2.7, -2.5, -2.4], "HSE06-D3(BJ)": [-5.9, -5.1, -4.6], "ωB97M-V": [-9.1, -7.7, -6.8], "spread": [6.4, 5.2, 4.4]}, "other_reactions": [{"equation": "O–H* + RuCpEt(CO)₂ → O–Ru(C₅H₅)(CO)₂* + C₂H₆", "doubts": ["Some of these results are doubtful; see the notes after them."], "r²SCAN+rVV10": {"top_eV": 0.8, "reaction_energy_with_the_by_product_in_the_gas_eV": -0.82}, "notes_on_the_results": {"doubts": ["Its saddle is very loose, or another motion's."]}}, {"equation": "RuCpEt(CO)₂ → Ru(C₅H₅)Et(CO)* + CO", "r²SCAN+rVV10": {"top_eV": 1.22, "reaction_energy_with_the_by_product_in_the_gas_eV": 0.85, "the_same_with_the_product_settled_to_a_lower_form_which_the_rates_do_not_use_eV": 0.73}}], "notes_on_the_results": {"doubts": ["One of the face's protons moved to, or well towards, another atom under the bound molecule. The binding includes that, and no barrier to it was searched for.", "D3's coefficients for Ru switch near these structures, by a step of about 0.11 eV for each such atom, so HSE06-D3(BJ)'s values are less sure."]}}}, "co_reactant_on_the_clean_surface": {"Ru(0001)": {"cell": "1.01 nm², 64 atoms before the gas, 3×3 k-points and 510 eV", "doubts": ["Some of these results are doubtful; see the notes after them."], "whole_molecule": {"held_by": "2 bonds between its H and the face's Ru", "shortest_distances_Å": {"its H to the face's Ru": 1.7}, "its_most_stretched_bond": "H–H, by 28%", "bader_charge_of_the_bound_molecule_e": -0.07, "binding_energy_eV": {"r²SCAN+rVV10": -0.68, "rev-vdW-DF2": -0.51, "optB88-vdW": -0.43, "spread": "0.25 eV (37%)"}, "vibrations": "calculated", "desorption": {"log10_prefactor_per_second_at_250_C": 14.7, "log10_rate_constant_per_second": {"r²SCAN+rVV10": [7.1, 8.5, 9.5], "rev-vdW-DF2": [9.1, 10.2, 10.9], "optB88-vdW": [10.1, 11.0, 11.6], "spread": [3.0, 2.5, 2.1]}}}, "fastest_reaction_by_r²SCAN+rVV10_at_250_C": {"equation": "H₂ → H* + H*", "doubts": ["Some of these results are doubtful; see the notes after them."], "sort": "scission of its H–H bond", "lengths_at_its_top_Å": {"H–H, parting": 1.17}, "bader_charge_of_the_gas's_atoms_at_its_end_e": -0.56, "barrier_eV": {"r²SCAN+rVV10": 0.02, "rev-vdW-DF2": 0.03, "optB88-vdW": 0.04, "spread": "0.02 eV"}, "top_eV": {"r²SCAN+rVV10": -0.66, "rev-vdW-DF2": -0.48, "optB88-vdW": -0.38, "spread": "0.28 eV (42%)"}, "reaction_energy_eV": {"r²SCAN+rVV10": -1.38, "rev-vdW-DF2": -1.17, "optB88-vdW": -1.04, "spread": "0.34 eV (25%)"}, "vibrations": "calculated", "notes_on_the_results": {"doubts": ["By r²SCAN+rVV10 at 250 °C its H could return within a second, so its rate holds only if that H is carried off."]}}, "log10_rate_of_the_fastest_reaction_per_site_per_second": {"r²SCAN+rVV10": [6.3, 6.2, 6.2], "rev-vdW-DF2": [6.3, 6.2, 6.2], "optB88-vdW": [6.3, 6.2, 6.2], "spread": [0.0, 0.0, 0.0]}, "notes_on_the_results": {"doubts": ["The bound molecule has a bond far longer than in the gas (H–H, by 28%), so it's only loosely called whole."]}}}, "co_reactant_on_what_the_precursor_leaves_at_250_C": {"Al₂O₃": {"the_fragment": "It's the product of O–H* + RuCpEt(CO)₂ → O–RuEt(CO)₂* + CpH. The fragment is taken as given. By r²SCAN+rVV10 at 250 °C and 10 Pa it forms at 10^-4.3 s⁻¹ for each site. That first reaction has doubts of its own. An atom that is called the face's may be the fragment's.", "cell": "1.11 nm², 122 atoms before the gas, 1×1 k-points and 540 eV", "doubts": ["Some of these results are doubtful; see the notes after them."], "whole_molecule": {"held_by": "no bond or hydrogen bond, going by distances", "shortest_distances_Å": {"its H to the face's H": 2.35}, "bader_charge_of_the_bound_molecule_e": 0.0, "binding_energy_eV": {"r²SCAN+rVV10": -0.05, "rev-vdW-DF2": -0.06, "optB88-vdW": -0.08, "HSE06-D3(BJ)": -0.08, "ωB97M-V": -0.07, "spread": "0.03 eV"}, "vibrations": "calculated", "desorption": {"log10_prefactor_per_second_at_250_C": 12.4, "log10_rate_constant_per_second": {"r²SCAN+rVV10": [12.9, 12.8, 12.7], "rev-vdW-DF2": [12.8, 12.7, 12.7], "optB88-vdW": [12.5, 12.5, 12.5], "HSE06-D3(BJ)": [12.6, 12.6, 12.6], "ωB97M-V": [12.7, 12.7, 12.6], "spread": [0.4, 0.3, 0.2]}}}, "fastest_reaction_by_r²SCAN+rVV10_at_250_C": {"equation": "RuEt(CO)₂* + H₂ → RuH(CO)₂* + C₂H₆", "sort": "transfer of its hydrogen to the fragment's Et", "lengths_at_its_top_Å": {"H–H, parting": 1.11, "Ru–C, parting": 2.23, "H–C, forming": 1.72, "Ru–H, forming": 1.63}, "barrier_eV": {"r²SCAN+rVV10": 0.55, "rev-vdW-DF2": 0.65, "optB88-vdW": 0.72, "HSE06-D3(BJ)": 0.5, "ωB97M-V": 0.44, "spread": "0.28 eV (51%)"}, "top_eV": {"r²SCAN+rVV10": 0.49, "rev-vdW-DF2": 0.59, "optB88-vdW": 0.63, "HSE06-D3(BJ)": 0.42, "ωB97M-V": 0.37, "spread": "0.26 eV (53%)"}, "reaction_energy_with_the_by_product_in_the_gas_eV": {"r²SCAN+rVV10": -0.52, "rev-vdW-DF2": -0.51, "optB88-vdW": -0.4, "HSE06-D3(BJ)": -0.66, "ωB97M-V": -0.69, "spread": "0.29 eV (56%)"}, "desorption_barrier_of_the_by_product_eV": {"r²SCAN+rVV10": 0.1, "rev-vdW-DF2": -0.07, "optB88-vdW": 0.06, "HSE06-D3(BJ)": 0.04, "ωB97M-V": 0.07, "spread": "0.17 eV (170%)"}, "vibrations": "calculated", "log10_prefactor_per_second_at_250_C": 9.8}, "log10_rate_of_the_fastest_reaction_per_site_per_second": {"r²SCAN+rVV10": [-3.1, -1.9, -1.0], "rev-vdW-DF2": [-4.3, -2.8, -1.8], "optB88-vdW": [-4.8, -3.2, -2.2], "HSE06-D3(BJ)": [-2.3, -1.2, -0.5], "ωB97M-V": [-1.7, -0.8, -0.1], "spread": [3.1, 2.4, 2.1]}, "notes_on_the_results": {"doubts": ["D3's coefficients for Ru switch near these structures, by a step of about 0.11 eV for each such atom, so HSE06-D3(BJ)'s values are less sure."]}}}, "comparison": {"about": "These are calculated steps on ideal slabs, and no forecast of whether or where a film grows, even where the methods agree. A rule that we built on such steps called 22 of 50 published cases of selective deposition rightly (44%), where always saying “no selectivity” gets 25. What follows comes from the same states as the rates above. The precursor's uptake is how often an empty site gains it for at least a second. Where the bound molecule stays that long, every collision is assumed to count, less any that a calculated saddle before that state turns back. Otherwise it's the collisions times the chance of its likeliest reaction that leaves its central atom there. It has a range where a product can fall back or carry that atom off, or where the whole molecule, if it ignored its neighbours, would fill most sites but leaves within a second, as the further step that uses that state up takes a second or no time. Where r²SCAN+rVV10 has a by-product leave within that second, its calculated exit is the further step, and gives no range.", "log10_of_the_precursor's_uptake_on_Ru(0001)_over_that_on_Al₂O₃": {"r²SCAN+rVV10": [9.0, 8.4, 8.0], "rev-vdW-DF2": [11.6, 10.5, 9.8], "optB88-vdW": [6.9, 6.7, 6.5], "spread": [4.7, 3.8, 3.3]}, "at_250_C": "By r²SCAN+rVV10, on Ru(0001) the precursor binds by 3.2 eV and stays, and is assumed to be taken up at every collision, which is an upper limit, as any barrier on its way in is left out. On Al₂O₃ the precursor is taken up by reacting (O–H* + RuCpEt(CO)₂ → O–RuEt(CO)₂* + CpH), at about 10^-4 s⁻¹. On Al₂O₃ part of that reaction's way has no calculated top, so the rate may be too high. Its calculated uptake is at least tenfold faster on Ru(0001) by all 3 methods."}}